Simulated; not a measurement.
{"formula": "Ir2Zn11", "space_group": "I-43m", "property": "orbital make-up of the electronic states", "method": {"name": "r²SCAN, with Löwdin's projections of the states", "program": "our DFT code", "known_error": "In our tests on 61 crystals, our DFT code and VASP agreed within 0.05 eV on a centre and 1 point on a share nine times in ten, but another choice of orbitals often changes a share by 10 to 60% of itself, and typically moves a centre by 0.1 eV, or by 0.3 for an early metal's d and 0.7 for a metal's p."}, "notes": ["Our DFT code projects the states on free atoms' orbitals, made orthogonal by Löwdin's method, and our own script averages over energy, so counts and shares are approximate.", "A shell's centre is the mean energy of the middle 80% of its filled states, over all its element's atoms, and its marks are the means around their 10% and 90% points. Its count includes its share of the bonds, so a formally empty shell has one too.", "In our tests against measurement (in arXiv:1505.05245 and arXiv:2007.11150), r²SCAN put the d states of Zn and Cd 1.6 to 3.2 eV too high.", "Energies are from the Fermi level, and states are counted down to −12 eV, or −17 for Zn 3d. A shell may have gaps between its marks, so its centre is a mean and needn't be a level. Weight in a distant band can pull a mark far out, and the centre too.", "Densities of states are of both spins, and are converged to about 5%, except beside narrow peaks and in dips. Those at the Fermi level are averaged over about 0.1 eV, so beside a steep edge they take in its tail.", "These states are calculated without spin–orbit coupling, which would split Ir 5d."], "caution": "Some of these results are doubtful; see the notes after them.", "values": {"filled_shells": {"Ir 5d": {"electrons_per_atom": 8.6, "centre_eV": -2.75, "lower_mark_eV": -5.8, "upper_mark_eV": -1.0}, "Zn 3d": {"electrons_per_atom": 10.0, "centre_eV": -7.55, "lower_mark_eV": -8.2, "upper_mark_eV": -6.9}}, "states_at_the_fermi_level_per_eV_per_atom": 0.29, "mean_states_per_eV_per_atom_in_ranges_from_the_fermi_level": {"−1.5 to 0 eV": 0.34, "−0.3 to 0 eV": 0.46, "0 to 0.3 eV": 0.24, "0 to 1.5 eV": 0.16}, "shares_at_the_fermi_level_percent": {"Ir 5d": 26, "Zn 3d": 2, "the rest": 71}, "states_at_the_fermi_level_per_eV_per_atom_of_its_element": {"Ir 5d": 0.49, "Zn 3d": 0.008}}, "structure": {"cell": {"a": 9.019}, "sites": [["Ir", "8c", 0.1734, 0.1734, 0.1734], ["Zn", "8c", 0.3945, 0.3945, 0.3945], ["Zn", "12e", 0.3567, 0, 0], ["Zn", "24g", 0.1916, 0.1916, 0.4578]], "relaxed_in": "r²SCAN", "starting_structure": "a measured one from the Crystallography Open Database"}, "ground_state": {"method": "r²SCAN", "program": "our DFT code", "energy_above_hull_meV_per_atom": 0, "magnetic_order": "none"}, "notes_on_the_results": {"notes": ["Within 1.5 eV of the Fermi level the density of states, per eV and atom and averaged over about 0.1 eV, is highest (0.64) at −0.35 eV. It stays above half of that from −0.58 to −0.03 eV. Within 1.5 eV of the Fermi level it is lowest (0.10) at +0.85 eV.", "The rest of the states lies in shells that aren't named, such as most elements' outer s, or in no orbital, as between the atoms. At the Fermi level it is so large that the named shells are a poor description. Most metals' empty p shells aren't projected on, so their neighbours' counts and shares take in part of that weight."]}, "run_times": {"this_property": ["Our DFT code, r²SCAN single point with density of states (26 atoms, 6×6×6 k-mesh, 11×11×11 k-mesh for the density of states): 76 s on 16 vCPUs (AMD EPYC)."]}}